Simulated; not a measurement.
{"subject": "Segregation of S to the coincidence interface of Mo(110) with β-Si3N4(0001)", "series": ["Guests at the coincidence interface of Mo(110) with β-Si3N4(0001), in which the guest changes", "S at the interfaces of Mo (bcc), in which the other material or the faces that meet changes"], "method": "Plane-wave PAW r²SCAN, at a cutoff of 510 eV, with no spin–orbit coupling, zero-point energy or entropy. The periodic cell has 202 sites and one guest for every 1.05 nm² of the interface, 7.7 Å from its images. Its size is fixed, and its second interface, whose atoms are held, is 13.0 Å away across the Mo. The learned potential PET-MAD proposed forms at the interface from 120 starts. r²SCAN relaxed 8 of those forms, mostly the likeliest to be lowest. The perfect crystal, in a cell of 128 sites, was searched likewise. The starts had the guest both on sites and in holes, and an atom that it replaces goes to the perfect crystal. A guest beside a vacancy wasn't tried, and a large one may lie lower there. Nor was it tried on the sites of the Si3N4 or inside that, where it may lie lower. Relaxations ran to 0.015 eV/Å, looser than the program's default, on 3 k-points with a Gaussian smearing of 0.25 eV. Each energy is a single point on 24 k-points, at a smearing of 0.15 eV, with a search for lower electronic states, extrapolated to no smearing. In those the program solves a few k-points and interpolates to the rest, which isn't its default, and the search's trials take a coarser mesh. The other cells' meshes are about as dense. The other methods are such single points on r²SCAN's lowest structures, scaled to their own volume of Mo: PBEsol (480 eV, lengths × 0.9932) and RPBE (480 eV, lengths × 1.008). Neighbours are an element's atoms up to 1.25 times as far as its nearest. A segregation energy is a form's energy less that of the guest's lowest form in the perfect crystal, so a negative one means that the interface binds it. Whether the guest would dissolve or precipitate isn't tested.", "known_errors": "In our tests on 6 cases at interfaces, twice the area moved the lowest segregation energy by 0.04 eV on average (8% of the mean size, and at most 0.11 eV), and the change in the work of separation by 0.07 eV on average (8% of the mean size, and at most 0.18 eV). Harder searches on other potentials found a form over 0.05 eV lower, in the bulk or at the interface, in none of 20 random cases, and on the faces in 4 of 20. None of those tests had a compound wire or SiO2. ", "lab_check": "Too few measurements could be compared to pass or fail our segregation energies at interfaces. Against the only one, a loosely measured enthalpy at Al's interface with Al₂O₃, r²SCAN bound the guest too weakly, by 57% of the measured size.", "clean_interface": {"method": "r²SCAN", "surface_cells_of_wire_and_partner": [15, 2], "angle_between_their_shortest_lattice_vectors_deg": 19.5, "wire_strain_percent": 0, "partner_principal_strains_percent": [3.6, 1.5], "wire_thickness_A": 13.0, "partner_thickness_A": 12.1, "wire_atoms_in_a_full_layer": 15, "wire_atoms_added_at_the_interface": 0, "wires_outer_layers": [{"atoms": 15, "spacing_from_the_partners_first_layer_A": 1.93}], "pairs_across_the_interface": {"Mo-N": {"shortest_A": 2.11, "within_2.7_A": {"pairs_per_nm2": 15.2, "mean_A": 2.3}}, "Mo-Si": {"shortest_A": 2.39, "within_3.18_A": {"pairs_per_nm2": 18.0, "mean_A": 2.68}}}, "work_of_separation_J_m2": 3.3, "parted_face": "The faces keep the interface's own arrangement or number of atoms, so they aren't both perfect.", "work_of_adhesion_against_a_perfect_face_J_m2": 3.16, "work_of_parting_one_layer_within_the_wire_J_m2": 5.85, "found_by": "learned potentials' searches over translations and the number of the wire's atoms, with the lowest forms relaxed in r²SCAN. The orientation and termination were chosen, and the interface was kept sharp."}, "in_the_perfect_crystal": [{"form": "in place of Mo", "r²SCAN": {"site_without_the_guest": {"neighbours": "14 Mo at a mean 2.91 Å", "Voronoi_volume_A3": 15.6}, "guest_to_neighbours_A": {"Mo": [2.55, 2.56, 2.58, 2.6, 2.84, 2.85, 2.88, 2.9, 2.96, 3.16, 3.18]}, "guest_Voronoi_volume_A3": 15.5, "largest_move_of_the_host_A": 0.04, "guest_Bader_charge_e": -1.05}}], "at_the_interface": [{"form": "in place of Mo, 0.9 Å from the plane (the roomiest site)", "such_places_per_nm2": 0.95, "r²SCAN": {"site_without_the_guest": {"neighbours": "9 Mo at a mean 2.86 Å, 1 N at a mean 2.64 Å and 4 Si at a mean 3.57 Å", "Voronoi_volume_A3": 16.9}, "guest_off_that_site_A": 0.46, "guest_to_neighbours_A": {"Mo": [2.43, 2.47, 2.6, 2.69, 2.77, 2.84, 2.99], "N": [3.2, 3.43, 3.6, 3.76]}, "guest_Voronoi_volume_A3": 17.2, "largest_move_of_the_host_A": 0.26, "guest_Bader_charge_e": -0.99, "segregation_energy_eV": -2.59}}, {"form": "interstitial, 0.6 Å from the plane, towards the Si3N4", "such_places_per_nm2": 0.95, "r²SCAN": {"nearest_site_of_the_clean_cell_A": 2.15, "guest_to_neighbours_A": {"Mo": [2.25, 2.39, 2.44], "Si": [2.51, 2.91, 3.12], "N": [2.58, 2.78, 2.94, 3.0, 3.01]}, "guest_Voronoi_volume_A3": 15.7, "largest_move_of_the_host_A": 0.45, "guest_Bader_charge_e": -0.79, "segregation_energy_eV": -2.01}}, {"form": "in place of Mo, 1.2 Å from the plane", "such_places_per_nm2": 0.95, "r²SCAN": {"site_without_the_guest": {"neighbours": "1 Si at a mean 2.48 Å, 9 Mo at a mean 2.79 Å and 5 N at a mean 3.40 Å", "Voronoi_volume_A3": 15.3}, "guest_off_that_site_A": 0.42, "guest_to_neighbours_A": {"Si": [2.21], "Mo": [2.52, 2.55, 2.62, 2.8, 2.97, 2.98, 3.04, 3.12], "N": [2.99, 3.04, 3.05, 3.3, 3.37]}, "guest_Voronoi_volume_A3": 15.6, "largest_move_of_the_host_A": 0.17, "guest_Bader_charge_e": -1.31, "segregation_energy_eV": -1.78}}, {"form": "interstitial, 0.4 Å from the plane, towards the Si3N4", "such_places_per_nm2": 0.95, "r²SCAN": {"nearest_site_of_the_clean_cell_A": 2.06, "guest_to_neighbours_A": {"Mo": [2.3, 2.35, 2.51, 2.6], "Si": [2.69, 3.0, 3.04, 3.19, 3.34], "N": [2.7, 2.72, 2.97, 3.07, 3.22, 3.34]}, "guest_Voronoi_volume_A3": 15.6, "largest_move_of_the_host_A": 0.33, "guest_Bader_charge_e": -0.84, "segregation_energy_eV": -1.77}}, {"form": "in place of Mo, 0.8 Å from the plane", "such_places_per_nm2": 0.95, "r²SCAN": {"site_without_the_guest": {"neighbours": "1 Si at a mean 2.39 Å, 1 N at a mean 2.48 Å and 10 Mo at a mean 2.86 Å", "Voronoi_volume_A3": 15.3}, "guest_off_that_site_A": 0.82, "guest_to_neighbours_A": {"Mo": [2.34, 2.41, 2.44, 2.54], "Si": [2.4], "N": [3.01, 3.11, 3.32]}, "guest_Voronoi_volume_A3": 15.9, "largest_move_of_the_host_A": 0.26, "guest_Bader_charge_e": -1.11, "segregation_energy_eV": -1.53}}, {"form": "in place of Mo, 1.0 Å from the plane", "such_places_per_nm2": 0.95, "r²SCAN": {"site_without_the_guest": {"neighbours": "1 N at a mean 2.23 Å, 1 Si at a mean 2.42 Å and 10 Mo at a mean 2.88 Å", "Voronoi_volume_A3": 15.1}, "guest_off_that_site_A": 0.57, "guest_to_neighbours_A": {"Mo": [2.36, 2.38, 2.5, 2.54, 2.64, 2.72], "N": [2.73], "Si": [2.83]}, "guest_Voronoi_volume_A3": 15.0, "largest_move_of_the_host_A": 0.44, "guest_Bader_charge_e": -1.06, "segregation_energy_eV": -1.4}}, {"form": "in place of Mo, 0.8 Å from the plane (the tightest site)", "such_places_per_nm2": 0.95, "r²SCAN": {"site_without_the_guest": {"neighbours": "2 N at a mean 2.15 Å, 2 Si at a mean 2.77 Å and 9 Mo at a mean 2.90 Å", "Voronoi_volume_A3": 13.9}, "guest_off_that_site_A": 0.58, "guest_to_neighbours_A": {"Mo": [2.41, 2.48, 2.58, 2.63, 2.66, 2.73, 2.9, 2.98], "Si": [2.89, 3.42], "N": [2.95, 3.23]}, "guest_Voronoi_volume_A3": 15.3, "largest_move_of_the_host_A": 0.82, "guest_Bader_charge_e": -1.02, "segregation_energy_eV": -1.2}}], "lowest_form": {"segregation_energy_eV": {"r²SCAN": -2.59, "PBEsol": -2.18, "RPBE": -2.39}, "agreement": "The methods agree on the sign. In r²SCAN, PBEsol and RPBE the interface binds the guest. They span 0.41 eV, or 16% of the largest."}, "cohesion": {"method": "The cell is parted between its two materials by 13 Å of vacuum, with a dipole correction, and relaxed. The change in the work of separation is the guest's energy on the faces less that in its lowest form at the interface (Rice and Wang's measure), so a positive one strengthens it and a negative one embrittles it. This is ideal brittle parting, with no plasticity, and it matters only as far as the guest gathers there. r²SCAN relaxed 3 of the potential's forms on the faces. The two materials stay joined at the cell's second interface.", "lab_check": "This sort missed its lab check, of the sign of a guest's effect on adhesion. With the guest in the lowest form that counted on either face, r²SCAN (in some cases r²SCAN+rVV10) had the right sign in 12 of 13 cases where it lowers a measured adhesion, and in 6 of 11 where it raises one (3 of 11 before we found values on oxides' faces unsound, and stopped counting them). With the guest kept on the wire's face those were 9 of 13 and 9 of 11. Most of the measurements are loose, and a bare face can be far more reactive than a real one.", "doubts": ["Some of these results are doubtful; see the notes after them."], "with_the_guest_on_the_face_of_the_wire": {"form": "added, 1.7 Å beyond the outermost plane of the face of Mo", "r²SCAN": {"guest_to_neighbours_A": {"Mo": [2.39, 2.39, 2.73, 2.77]}, "largest_move_of_the_host_A": 0.1, "guest_Bader_charge_e": -0.91, "change_in_work_function_eV": 0.08, "segregation_energy_eV": -4.7}, "change_in_work_of_separation_eV_per_guest": {"r²SCAN": -2.1, "PBEsol": -1.92, "RPBE": -1.97}}, "with_the_guest_on_the_face_of_the_other_material": {"form": "added, 0.7 Å beyond the outermost plane of the face of Si3N4", "r²SCAN": {"guest_to_neighbours_A": {"N": [1.74], "Si": [2.34]}, "largest_move_of_the_host_A": 0.57, "guest_Bader_charge_e": -0.17, "change_in_work_function_eV": -0.32}}, "notes_on_the_results": {"doubts": ["So its faces are metastable, and the value of a guest that disturbs them is unsure by up to about 0.9 eV.", "The bare Si3N4 is rough and soft. "]}}, "structure": {"about": "The lowest form at the interface, relaxed in r²SCAN, in Å, from the guest outwards. The interface is normal to z.", "cell": [[0.0, 7.718, 0.0], [-13.643, 0.0, 0.0], [-1.589, -1.195, 25.086]], "atoms": "S 0.00 0.00 0.00; Mo -0.84 -1.10 -2.00; Mo -2.46 0.22 0.06; Mo 0.91 -2.42 0.19; Mo 0.98 1.46 -2.03; Mo 2.76 0.12 0.24; Mo -0.84 2.71 -0.02; Mo 1.91 -1.07 -2.04; Mo -1.75 -2.47 0.25; Mo -1.77 1.53 -2.10; N 2.27 0.26 2.24; N -2.44 0.30 2.39; Mo 1.94 2.83 0.09; N -0.13 -0.76 3.52; Si 0.23 2.90 2.18; N -0.32 -3.13 2.06; Si -1.23 0.58 3.62; Si 1.63 -0.58 3.56; Si -3.10 -1.34 2.23; N -0.28 2.04 3.62; Mo 0.06 -3.63 -2.05; Mo -3.58 -1.05 -1.97; Mo 0.07 0.23 -4.25; Si 3.22 1.69 2.25; N 2.01 3.01 2.30; Si -0.81 -2.37 3.55; Mo 3.71 -2.30 0.12; Mo 3.70 1.50 -2.00; Mo -3.51 2.82 0.17; Si -3.78 1.38 2.09; Si 2.67 -3.08 2.23; N 2.28 -2.20 3.67; Mo -2.69 -3.57 -2.02; N -2.56 -2.18 3.64; Mo 0.99 -2.35 -4.26; Mo 2.80 -3.64 -2.02; Mo -2.67 0.22 -4.24; Mo 2.81 0.23 -4.25; Mo 4.61 -1.03 -2.04; Mo -4.51 1.54 -1.94; Mo -1.76 -2.34 -4.26; Mo -4.55 -2.44 0.38; Mo -0.84 2.81 -4.27; N -4.81 -1.05 2.01; Mo -5.34 0.28 0.30; Mo 1.89 2.80 -4.24; Mo 5.44 0.33 0.31; N 2.10 0.23 5.04; Mo 4.65 2.90 0.28; N -2.23 0.63 5.06; Si 0.33 2.86 5.05; N 4.22 1.65 3.67; N 4.41 -3.36 2.09; N -0.38 -3.25 5.00; N -4.47 1.74 3.62; Mo 3.72 -2.33 -4.23; Si 3.17 1.63 5.07; Mo -3.57 2.82 -4.23; N 2.10 3.03 5.04; N -4.80 3.69 1.76; Si -3.99 0.80 5.01; N -0.20 -0.80 6.45; Si 2.81 -3.07 5.06; Si -3.66 -2.22 4.98; Mo -4.48 -2.32 -4.23; Mo -0.83 -1.06 -6.48; Si -1.24 0.62 6.49; Mo -6.30 -1.03 -1.95; Si 1.57 -0.61 6.47; Mo 0.99 1.52 -6.47; Mo 6.39 -2.30 0.05; Mo -5.40 -3.64 -1.97; N -0.18 2.03 6.49; Mo 1.91 -1.06 -6.47; Mo -5.38 0.26 -4.19; Mo 6.41 1.52 -1.90; Mo 4.63 2.81 -4.20; N -4.72 -0.81 4.93; N 6.52 0.49 2.14; Mo -1.74 1.53 -6.48; Si -0.92 -2.41 6.42; Mo 5.52 -3.67 -2.03; Mo -6.29 2.93 0.44; Mo 5.55 0.25 -4.20; Si -6.56 -1.17 2.15; Si 5.96 1.42 3.51; Si -5.26 3.28 3.44; N 2.33 -2.21 6.50; Si 5.50 -3.29 3.48; N -2.69 -2.27 6.43; Mo -3.56 -1.02 -6.46; N 4.57 -3.25 4.99; Mo 3.72 1.54 -6.43; Mo 0.09 4.09 -6.46; N -4.76 -3.61 4.92; N 6.58 -1.92 3.62; N 4.15 1.60 6.50; Mo -4.47 1.54 -6.45; Mo 4.64 -1.05 -6.44; N -4.50 1.65 6.45; Mo 6.45 -2.32 -4.22; Mo -6.28 2.82 -4.21; Mo -2.65 4.11 -6.48; N 6.43 0.59 4.99; Mo 2.81 4.11 -6.47; N 2.09 0.22 7.91; Si -6.49 -1.02 5.00; N -2.25 0.66 7.92; N -7.02 3.05 3.34; Si 0.34 2.88 7.93; N -0.41 -3.25 7.86; Mo 0.09 0.20 -8.68; Si 3.15 1.63 7.95; N 2.10 3.05 7.96; Si 5.92 1.43 6.43; Si -5.25 3.24 6.38; Si -4.02 0.79 7.91; Si 2.82 -3.06 7.93; Si -3.68 -2.25 7.86; Mo -6.27 -1.03 -6.44; Mo 2.86 0.21 -8.61; Si 5.58 -3.25 6.41; Mo -1.74 -2.32 -8.66; Mo 1.01 -2.36 -8.78; Mo -2.65 0.26 -8.76; Mo -0.82 2.80 -8.72; N -4.73 -0.82 7.88; Mo 6.45 1.54 -6.44; Mo 1.92 2.83 -8.67; Mo -5.37 4.12 -6.45; N -0.20 -0.76 9.36; Si -1.25 0.66 9.35; Mo 5.55 4.12 -6.46; Si 1.57 -0.61 9.35; N -0.18 2.06 9.38; Si -0.92 -2.37 9.27; N 4.59 -3.23 7.87; N -7.00 -1.85 6.45; Mo 3.75 -2.31 -8.75; Mo -3.55 2.82 -8.69; N -4.74 -3.66 7.84; N 2.32 -2.21 9.37; N -2.69 -2.25 9.29; N -7.01 3.05 6.37; Mo -4.46 -2.27 -8.70; Mo -5.36 0.30 -8.68; Mo 4.67 2.90 -8.64; Si -6.49 -1.02 7.90; Mo 5.57 0.25 -8.63; N 4.15 1.62 9.38; N -4.53 1.61 9.37; N -7.25 0.57 7.87; Mo 0.95 1.35 -10.69; N 2.12 0.26 10.74; N -2.28 0.70 10.76; Mo 6.46 -2.27 -8.68; Mo -0.96 -1.13 -10.96; Si 5.90 1.41 9.31; Si -5.26 3.21 9.29; N -0.35 -3.20 10.68; Mo 2.03 -1.01 -10.96; Mo -1.72 1.62 -10.94; Si 0.33 2.92 10.83; Si 5.57 -3.27 9.31; Mo 3.75 1.56 -10.62; Si 3.19 1.64 10.87; N 2.10 3.04 10.97; Si -3.66 -2.24 10.76; Mo -3.62 -1.05 -10.97; Si 2.77 -3.05 10.86; Si -4.05 0.77 10.87; Mo 0.13 4.14 -10.94; Mo 7.35 2.84 -8.68; N -6.98 -1.88 9.33; Mo -2.56 4.08 -10.82; N -4.73 -0.85 10.86; Mo -4.44 1.66 -10.95; Mo 4.75 -1.05 -10.99; Mo 2.76 3.89 -11.06; N -7.02 3.02 9.32; N 4.54 -3.25 10.73; N -4.69 -3.67 10.71; N -0.16 -0.67 12.24; Si -1.31 0.79 12.18; Si -0.88 -2.33 12.07; Si 1.64 -0.49 12.23; N -0.32 2.23 12.28; N -2.58 -2.18 12.07; N 2.18 -2.16 12.22; Si -6.48 -1.09 10.82; Mo 6.43 1.63 -10.87; Mo -5.42 4.19 -10.76; N -7.23 0.50 10.71; Mo 5.50 4.10 -10.98; N 4.27 1.64 12.26; Mo 7.37 -0.80 -10.89; N -4.58 1.54 12.38; Si 6.00 1.35 12.15; Si -5.25 3.26 12.15; Si 5.55 -3.36 12.14; N -6.92 -2.04 12.22; N -6.98 2.98 12.07"}, "run_times": ["relaxations with the learned potential PET-MAD, which propose the guest's sites, 3 runs (128 to 202 atoms): 98 to 1,519 s each on 16 vCPUs (AMD EPYC).", "r²SCAN relaxation, 16 runs (128 to 203 atoms): 151 to 1,059 s each on 8 vCPUs (AMD EPYC, Intel Xeon).", "r²SCAN single point, with a search for lower electronic states, in the DFT code, 12 runs (128 to 203 atoms): 35 to 81 s each on one H200.", "r²SCAN single point, with a search for lower electronic states, in the DFT code (128 atoms): 661 s on 16 vCPUs (AMD EPYC).", "PBEsol stresses of the perfect crystal, for its lattice, in the DFT code (1 atoms): 5 s on 16 vCPUs (AMD EPYC).", "PBEsol single point, with a search for lower electronic states, in the DFT code, 2 runs (128 atoms): 269 to 333 s each on 16 vCPUs (AMD EPYC, Intel Xeon).", "RPBE stresses of the perfect crystal, for its lattice, in the DFT code (1 atoms): 4 s on 16 vCPUs (AMD EPYC).", "RPBE single point, with a search for lower electronic states, in the DFT code, 2 runs (128 atoms): 164 to 279 s each on 16 vCPUs (AMD EPYC, Intel Xeon).", "r²SCAN single point, with a search for lower electronic states, in the DFT code (202 atoms): 48 s on one H100.", "PBEsol single point, with a search for lower electronic states, in the DFT code, 4 runs (202 to 203 atoms): 23 to 35 s each on one H200.", "PBEsol single point, with a search for lower electronic states, in the DFT code, 2 runs (202 atoms): 24 to 33 s each on one H100.", "RPBE single point, with a search for lower electronic states, in the DFT code, 6 runs (202 to 203 atoms): 27 to 38 s each on one H200.", "r²SCAN relaxation, 6 runs (202 to 203 atoms): 15 to 22 s each on one H200."]}